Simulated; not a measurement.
{"material": "amorphous Ti₀.₈Al₀.₂O₁.₉ on 4H-SiC", "family": "amorphous insulators on GaN and silicon carbide", "design": {"channel": "4H-SiC", "host": "Ti", "guest": "Al", "share": 0.2, "nitrogen": 0}, "what": "one cell of amorphous Ti₀.₈Al₀.₂O₁.₉", "formula": "Al8Ti32O76", "method": "Quenched from the melt with the learned potential PET-MAD, which also gave the vibrations, and relaxed with its cell in r²SCAN (our DFT code). The gap with vibrations is from one snapshot, so its difference from the gap at rest is noisy. A gap is at Γ. It passes over one filled level for every 20 anions, and up to as many empty ones that are spread over fewer than ten atoms. The number of empty levels that are passed over is 0 in r²SCAN, 0 in HSE06, and in dielectric-dependent PBE0 0 at rest and 1 in the snapshot. So those four gaps may not all end on the same level. With no empty level passed over in each, and the same filled ones, the gaps would be 3.22, 4.41, 5.10 and 4.82 eV. Our DFT code is version 0.2.0, and VASP is version 6.6.1, in our patched build r10. PET-MAD gives forces in two ways, as the gradient of its energy and by a quicker direct prediction, which needn't agree with it. This cell was quenched with the gradient, and the glasses in the method's own check against measurements with the direct forces. The optical permittivity is from r²SCAN in VASP.", "check_against_measurements": {"summary": "Barriers for holes were compared with 18 photoemission values from three groups, mostly of simple oxides on GaN. A change of insulator within one group's values was 0.63 eV off, against 1.03 eV for predicting no change, but among the metal oxides alone it was hardly better than predicting no change. Barriers for electrons failed the same check (1.6 eV off, no better than no change), and oxynitrides, the interface's own dipole and the other properties are unchecked.", "properties": {"barrier for holes": {"bar": "missed, with an error in a change of 0.63 eV, where 0.5 was allowed and predicting no change gives 1.03", "least_change_taken_as_resolved": "0.65 eV"}}, "failed": {"barrier for electrons": "an error in a change of 1.63 eV, against a bar of 0.50 and 1.60 for predicting no change"}}, "known_limit": "Against 12 measured cases on GaN and SiC, ten of this method's conduction edges were within about 0.8 eV, as often high as low. MgO's was about 3 eV too low, and that of an oxide of Al and Ti 1.5 eV too high. So a change in the barrier for electrons between insulators was no better than predicting none.", "caveats": ["By our own rule, a cell is partly crystallised if its cations' strongest Bragg peak is over half a perfect crystal's. Glassy ones have 0.15 to 0.4 of it, and some lie between.", "The hybrid's gaps of these glasses can miss those of real films by about 2 eV either way. Silica's is 9.9 eV against a measured 8.9 (Afanas'ev and Stesmans, 2000), and MgO's barriers on GaN are 2.3 eV for holes and 0.1 for electrons, against a measured 1.2 and 2.8 (Supardan and colleagues, 2019)."], "quench_ps": 14.7, "partly_crystallised": false, "density_g_cm3": 3.211, "optical_permittivity_zz": 4.148, "gap_ev": {"r2scan": 3.217, "hse06": 4.415, "dielectric_dependent_pbe0": 5.099, "dielectric_dependent_pbe0_with_vibrations": 4.936}, "cations": {"Al": {"anions_around": 4.625, "median_bond_angstrom": 1.81}, "Ti": {"anions_around": 5.344, "median_bond_angstrom": 1.912}}, "largest_force_left_ev_angstrom": 0.047, "structure_from_learned_potential": {"lattice_angstrom": [[11.545, 0.0, 0.0], [0.0, 11.545, 0.0], [0.0, 0.0, 11.545]], "sites_fractional": [["O", 0.4753, 0.755, 0.3353], ["O", 0.0289, 0.5517, 0.5208], ["O", 0.186, 0.1656, 0.3365], ["O", 0.5136, 0.9091, 0.7125], ["Ti", 0.7281, 0.6777, 0.7234], ["Ti", 0.4718, 0.9328, 0.3341], ["Al", 0.9402, 0.9147, 0.5227], ["Ti", 0.211, 0.0534, 0.4355], ["O", 0.3166, 0.3154, 0.5796], ["O", 0.069, 0.5873, 0.2286], ["O", 0.0188, 0.2817, 0.4652], ["Ti", 0.8792, 0.8989, 0.819], ["O", 0.7789, 0.9776, 0.1747], ["O", 0.8688, 0.4761, 0.1509], ["Al", 0.1023, 0.8494, 0.7416], ["Ti", 0.3961, 0.9526, 0.0362], ["Al", 0.1871, 0.5278, 0.5062], ["O", 0.3386, 0.6805, 0.7741], ["O", 0.8646, 0.1626, 0.6138], ["Ti", 0.2372, 0.3956, 0.9737], ["O", 0.0383, 0.3314, 0.2193], ["Ti", 0.015, 0.3098, 0.8489], ["O", 0.6789, 0.5301, 0.7355], ["Ti", 0.7553, 0.1668, 0.8957], ["O", 0.6082, 0.5934, 0.1637], ["O", 0.5511, 0.3105, 0.6406], ["Ti", 0.0188, 0.1729, 0.5686], ["O", 0.5708, 0.0238, 0.2579], ["O", 0.2132, 0.4673, 0.1283], ["O", 0.8518, 0.7184, 0.8284], ["O", 0.4393, 0.6838, 0.0512], ["O", 0.4693, 0.094, 0.0631], ["O", 0.3675, 0.0209, 0.4049], ["Ti", 0.4376, 0.413, 0.5338], ["O", 0.6472, 0.7473, 0.6025], ["O", 0.2368, 0.8925, 0.6906], ["O", 0.4021, 0.7529, 0.5712], ["O", 0.0422, 0.8194, 0.1966], ["O", 0.0576, 0.9283, 0.8649], ["Ti", 0.7114, 0.4884, 0.4421], ["Ti", 0.3742, 0.8274, 0.7111], ["Ti", 0.4831, 0.2485, 0.0236], ["O", 0.3977, 0.858, 0.8969], ["Ti", 0.5894, 0.6223, 0.9892], ["O", 0.2447, 0.7086, 0.2099], ["O", 0.8801, 0.266, 0.9072], ["O", 0.6816, 0.1684, 0.0385], ["O", 0.7487, 0.5851, 0.9997], ["Ti", 0.2337, 0.5394, 0.2678], ["O", 0.0752, 0.3883, 0.9831], ["Ti", 0.5301, 0.1629, 0.7428], ["Ti", 0.6391, 0.0297, 0.1142], ["Ti", 0.9063, 0.9053, 0.1315], ["O", 0.6078, 0.0659, 0.8415], ["O", 0.1955, 0.6509, 0.4103], ["O", 0.2495, 0.3612, 0.8101], ["O", 0.9991, 0.0225, 0.0901], ["O", 0.5175, 0.2815, 0.8691], ["Ti", 0.7685, 0.5825, 0.2], ["Al", 0.4046, 0.7141, 0.2032], ["O", 0.1916, 0.125, 0.5787], ["Ti", 0.567, 0.4208, 0.7742], ["O", 0.3958, 0.5563, 0.2479], ["Ti", 0.02, 0.573, 0.6908], ["O", 0.287, 0.5404, 0.9193], ["O", 0.1855, 0.8958, 0.3889], ["O", 0.4378, 0.4801, 0.7089], ["O", 0.686, 0.446, 0.2954], ["Ti", 0.1055, 0.039, 0.9725], ["O", 0.8465, 0.0432, 0.8675], ["O", 0.8346, 0.7223, 0.1539], ["O", 0.9684, 0.8926, 0.6731], ["Ti", 0.1093, 0.7049, 0.1101], ["Ti", 0.5252, 0.4502, 0.2524], ["O", 0.3752, 0.144, 0.74], ["O", 0.332, 0.2834, 0.0248], ["Al", 0.2968, 0.5184, 0.7614], ["O", 0.345, 0.5266, 0.5048], ["O", 0.5932, 0.9175, 0.0113], ["O", 0.0775, 0.7014, 0.754], ["O", 0.8773, 0.8525, 0.9843], ["Ti", 0.0247, 0.4522, 0.1312], ["Al", 0.9182, 0.6474, 0.4803], ["Ti", 0.3299, 0.7036, 0.9343], ["Al", 0.5938, 0.8956, 0.8509], ["Ti", 0.1212, 0.7716, 0.3452], ["Ti", 0.2511, 0.2358, 0.6915], ["O", 0.7524, 0.3617, 0.5205], ["O", 0.4838, 0.3732, 0.3833], ["O", 0.8592, 0.6404, 0.6218], ["O", 0.0096, 0.621, 0.0145], ["Ti", 0.7272, 0.2329, 0.6114], ["O", 0.0256, 0.0315, 0.479], ["O", 0.4041, 0.8772, 0.1767], ["Ti", 0.6564, 0.9308, 0.5945], ["O", 0.2525, 0.0047, 0.0242], ["O", 0.6114, 0.7312, 0.8666], ["O", 0.5778, 0.5604, 0.4871], ["O", 0.1992, 0.76, 0.9905], ["O", 0.0751, 0.2494, 0.7052], ["Al", 0.1108, 0.2969, 0.3464], ["O", 0.5394, 0.4983, 0.9204], ["O", 0.1816, 0.5233, 0.661], ["O", 0.5244, 0.3479, 0.138], ["O", 0.1072, 0.177, 0.9113], ["Ti", 0.5246, 0.7221, 0.4897], ["O", 0.1893, 0.4275, 0.378], ["O", 0.8141, 0.6012, 0.3783], ["Ti", 0.867, 0.684, 0.9871], ["O", 0.7901, 0.9313, 0.5223], ["O", 0.9803, 0.784, 0.4425], ["O", 0.563, 0.8912, 0.4676], ["O", 0.7298, 0.888, 0.7545], ["O", 0.9791, 0.4557, 0.7824], ["O", 0.7084, 0.2601, 0.7675], ["O", 0.628, 0.0985, 0.6089]]}, "structure_after_r2scan": {"lattice_angstrom": [[11.654, 0.121, 0.302], [0.121, 11.24, 0.033], [0.302, 0.033, 11.709]], "sites_fractional": [["O", 0.4822, 0.7453, 0.33], ["O", 0.0362, 0.5496, 0.5323], ["O", 0.1982, 0.165, 0.3448], ["O", 0.5104, 0.9138, 0.7055], ["Ti", 0.7265, 0.6774, 0.7233], ["Ti", 0.4755, 0.927, 0.3326], ["Al", 0.9444, 0.9127, 0.5295], ["Ti", 0.2117, 0.0479, 0.4411], ["O", 0.3196, 0.3159, 0.5867], ["O", 0.0616, 0.5887, 0.244], ["O", 0.0198, 0.284, 0.4719], ["Ti", 0.8677, 0.8911, 0.816], ["O", 0.7753, 0.9791, 0.1645], ["O", 0.8707, 0.4661, 0.15], ["Al", 0.1026, 0.8581, 0.7426], ["Ti", 0.395, 0.9573, 0.0452], ["Al", 0.1931, 0.5316, 0.5099], ["O", 0.3457, 0.6933, 0.7664], ["O", 0.8658, 0.1595, 0.6255], ["Ti", 0.2352, 0.4074, 0.9688], ["O", 0.0603, 0.3352, 0.2271], ["Ti", 0.0175, 0.3138, 0.8571], ["O", 0.6787, 0.5269, 0.7329], ["Ti", 0.7526, 0.1756, 0.8895], ["O", 0.5928, 0.5899, 0.1556], ["O", 0.5523, 0.3001, 0.6412], ["Ti", 0.0195, 0.1762, 0.5786], ["O", 0.5642, 0.0282, 0.2526], ["O", 0.1985, 0.514, 0.1084], ["O", 0.8417, 0.7135, 0.836], ["O", 0.4359, 0.6831, 0.0479], ["O", 0.4626, 0.1018, 0.0648], ["O", 0.3676, 0.0039, 0.4184], ["Ti", 0.4414, 0.4131, 0.5365], ["O", 0.6447, 0.7408, 0.6013], ["O", 0.2328, 0.8986, 0.678], ["O", 0.4015, 0.7585, 0.5558], ["O", 0.0387, 0.8105, 0.188], ["O", 0.0643, 0.9381, 0.8654], ["Ti", 0.7123, 0.4795, 0.4345], ["Ti", 0.373, 0.8345, 0.6905], ["Ti", 0.4805, 0.2565, 0.0199], ["O", 0.4117, 0.8714, 0.902], ["Ti", 0.5856, 0.6132, 0.9871], ["O", 0.2442, 0.7136, 0.2109], ["O", 0.8811, 0.2636, 0.909], ["O", 0.6709, 0.1751, 0.0273], ["O", 0.7473, 0.5785, 0.0054], ["Ti", 0.2252, 0.5426, 0.2717], ["O", 0.0757, 0.3882, 0.9913], ["Ti", 0.5175, 0.1488, 0.7389], ["Ti", 0.6375, 0.0314, 0.1093], ["Ti", 0.9078, 0.905, 0.1267], ["O", 0.5967, 0.0617, 0.8395], ["O", 0.1962, 0.6505, 0.4047], ["O", 0.247, 0.3669, 0.8112], ["O", 0.9958, 0.0271, 0.0865], ["O", 0.5046, 0.2738, 0.8604], ["Ti", 0.7544, 0.5731, 0.1749], ["Al", 0.4046, 0.7097, 0.2025], ["O", 0.1901, 0.127, 0.583], ["Ti", 0.5685, 0.4123, 0.7714], ["O", 0.3874, 0.5481, 0.2452], ["Ti", 0.0244, 0.58, 0.6988], ["O", 0.2978, 0.5491, 0.9089], ["O", 0.1765, 0.9022, 0.3673], ["O", 0.4434, 0.4812, 0.7061], ["O", 0.6835, 0.4542, 0.2864], ["Ti", 0.1101, 0.0405, 0.9726], ["O", 0.8316, 0.0388, 0.8636], ["O", 0.8236, 0.7174, 0.1499], ["O", 0.9673, 0.895, 0.6789], ["Ti", 0.1213, 0.6908, 0.1036], ["Ti", 0.5217, 0.4458, 0.2533], ["O", 0.3636, 0.1324, 0.7421], ["O", 0.3312, 0.3044, 0.0329], ["Al", 0.3017, 0.5243, 0.7565], ["O", 0.3493, 0.5295, 0.5064], ["O", 0.5945, 0.9173, 0.0131], ["O", 0.0759, 0.7087, 0.7658], ["O", 0.8857, 0.8508, 0.9816], ["Ti", 0.0259, 0.4552, 0.1393], ["Al", 0.9227, 0.6411, 0.4902], ["Ti", 0.3407, 0.7133, 0.9278], ["Al", 0.5765, 0.8944, 0.8522], ["Ti", 0.115, 0.7726, 0.3339], ["Ti", 0.2464, 0.2332, 0.6948], ["O", 0.7523, 0.3457, 0.5083], ["O", 0.4904, 0.3684, 0.3869], ["O", 0.868, 0.6497, 0.634], ["O", 0.0111, 0.6213, 0.0178], ["Ti", 0.7264, 0.2285, 0.6139], ["O", 0.0325, 0.0307, 0.4905], ["O", 0.4048, 0.8767, 0.183], ["Ti", 0.658, 0.9209, 0.5887], ["O", 0.2508, 0.0055, 0.0323], ["O", 0.6016, 0.7247, 0.8666], ["O", 0.5785, 0.5531, 0.4896], ["O", 0.2077, 0.7649, 0.9887], ["O", 0.0728, 0.258, 0.7094], ["Al", 0.1179, 0.2976, 0.3559], ["O", 0.5446, 0.4809, 0.9238], ["O", 0.1874, 0.5342, 0.6635], ["O", 0.526, 0.3404, 0.142], ["O", 0.117, 0.1812, 0.9079], ["Ti", 0.531, 0.7182, 0.4823], ["O", 0.1979, 0.4265, 0.3849], ["O", 0.8179, 0.5911, 0.4028], ["Ti", 0.8698, 0.6821, 0.9882], ["O", 0.7965, 0.9272, 0.5239], ["O", 0.9835, 0.7809, 0.4471], ["O", 0.5762, 0.885, 0.4565], ["O", 0.7235, 0.8772, 0.7524], ["O", 0.9822, 0.4656, 0.7967], ["O", 0.7091, 0.2752, 0.7676], ["O", 0.6324, 0.0914, 0.6107]]}, "run_times": ["r²SCAN and HSE06 on the channel's crystal in our DFT code (8 atoms): 8 s on 16 vCPUs (Intel Xeon).", "melt and quench of the insulator on the channel with PET-MAD, 10 runs (267 atoms): 1,527 to 2,551 s each on 16 vCPUs (AMD EPYC).", "r²SCAN relaxation of the stack in our DFT code, 10 runs (363 atoms): 159 to 641 s each on 16 vCPUs (AMD EPYC, Intel Xeon).", "melt, quench and vibrations of the glass with PET-MAD, on its energy's gradient, 6 runs (116 atoms): 3,878 to 4,154 s each on 4 vCPUs (AMD EPYC).", "r²SCAN relaxation of the glass in our DFT code, 6 runs (116 atoms): 166 to 371 s each on 16 vCPUs (AMD EPYC).", "levels of the glass in our DFT code, once with HSE06 and twice with dielectric-dependent PBE0, 6 runs (116 atoms): 384 to 989 s each on 16 vCPUs (AMD EPYC, Intel Xeon)."]}